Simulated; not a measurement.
{"formula": "LiTaO3", "space_group": "R3c", "property": "point defect", "of": {"defect": "W on Li's site"}, "method": {"name": "DD-RSH-CAM supercell at one k-point, with the atoms relaxed from where r²SCAN left them after a search in PBEsol, and corrected for its size, with r²SCAN's changes of energy in a larger supercell of 190 atoms", "program": "VASP 6.6.1, with our DFT code for the band gap and the permittivities, and pydefect 0.10.1 for the correction", "known_error": "Only four levels of V to Ni in semiconductors were checked, which were 0.5 eV from measured ones on average and up to 1.2; those tests had no larger supercell, no relaxation in the hybrid and no 4d or 5d guest. This method failed a later check on impurities of many sorts, though it would have passed without the cases in Ge. It missed 6 of 24 measured levels, and we allowed at most a fifth. With each missed one put at a band edge, it was off by 19% of the gap on average, and a guess of mid-gap by 28%. That leaves out 82 more, which it hadn't settled or hadn't been run for. Of the 17 in hosts other than Ge it missed 3, and was off by 14%, against that guess's 25%."}, "notes": ["Charges from +5 to −1 were calculated, in a supercell of 80 atoms whose images lie 10.3 Å apart. There, at one mean-value k-point, away from Γ, VASP relaxed 40 defect structures with PBEsol, and then, with r²SCAN, the best at each charge that the defect held. A relaxation stops, often at its first step in the second functional, once it is predicted to gain under 4 meV more in the first or 8 meV in the second, and that gain is counted. One that runs out of steps may have up to 50 meV left. The size correction (after Kumagai and Oba) uses a static permittivity of 33 to 39 by axis.", "Each charge's spin was chosen at a k-point that splits degenerate levels, and in PBEsol unless another came close there, so a higher one may be the true one. Only the nearest neighbours are listed, so longer bonds may be left out.", "Spin–orbit coupling is left out, though it is strong in the 5d shell of W, so any level or spin that involves that shell is less sure.", "The remaining notes are on the crystal's structure and ground state.", "In a wide-gap oxide of Ti, V, Nb, Ta, Mo or W, the gap in r²SCAN is typically 0 to 15% below the measured edge of absorption, by our tests.", "With spin–orbit coupling a gap in r²SCAN is usually too narrow, so it needn't be nearer the real one than the gap without."], "caution": "Some of these results are doubtful; see the notes after them.", "structure": {"cell": {"a": 5.136, "c": 13.8}, "sites": [["Li", "6a", 0, 0, 0], ["Ta", "6a", 0, 0, 0.2168], ["O", "18b", 0.0471, 0.3437, 0.2856]], "relaxed_in": "r²SCAN", "starting_structure": "a measured one from the Crystallography Open Database"}, "values": {"host_band_gap_eV": 6.68, "stable_charges": null, "transition_levels": [{"charges": "+5/+4", "above_valence_band_eV": 3.63, "below_conduction_band_eV": 3.06}, {"charges": "+4/+3", "above_valence_band_eV": 3.81, "below_conduction_band_eV": 2.87}, {"charges": "+3/+2", "above_valence_band_eV": 4.29, "below_conduction_band_eV": 2.39}, {"charges": "+2/-1", "above_valence_band_eV": null, "below_conduction_band_eV": null}], "capture_of_a_carrier": {"charge_before": 4, "captures": "hole", "zero_phonon_line_eV": 3.63, "relaxation_energy_eV": 1.53, "mean_phonon_energy_meV": 78, "huang_rhys_factor": 19.8, "classical_barrier_to_nonradiative_capture_eV": 0.71, "emission_peak_if_radiative_eV": 2.09, "emission_width_at_300_K_eV": 0.85}}, "ground_state": {"method": "r²SCAN", "program": "our DFT code", "energy_above_hull_meV_per_atom": 0, "magnetic_order": "none"}, "notes_on_the_results": {"notes": ["VASP then relaxed the perfect cell and seven of the defect's structures in DD-RSH-CAM, on the same lattice. The perfect cell's atoms moved by up to 0.04 Å, which gained 0.32 eV, and the defect's structures were given the same moves beforehand. The valence-band top is the perfect cell's highest level, moved by r²SCAN's step from its k-point to the true top. The gap of 6.68 eV is DD-RSH-CAM's by our DFT code on r²SCAN's structure, plus the 0.10 eV by which relaxing widened it at the cell's k-point. These values leave out spin–orbit coupling, which narrows the ground state's gap by 0.13 eV. DD-RSH-CAM's share of exact exchange falls from 100% at short range to 22% at long range, which is the inverse of the crystal's electronic permittivity, and is half way between at 0.3 Å. Where a band edge is made of d levels whose shell isn't full, DD-RSH-CAM's gap can be far too wide: by 1 to 3 eV in the monoxides from MnO to NiO (Liu et al., 2020, J. Phys.: Condens. Matter 32, 015502). In our tests it is 0.7 eV too wide in TiO₂, whose shell is empty, and in LiCoO₂, whose cobalt has no moment, it is 6.5 eV where HSE06 gives 4.2.", "The study in r²SCAN has these doubts. The closed shell at a charge of +1 came out unstable beside a stable open one, from whose structure it wasn't started. So a lower form or spin of it may have been missed, and its energy and levels aren't settled. The hybrid started only from its structures, so a level beside a charge of +1 isn't settled here either.", "With r²SCAN, VASP also relaxed the states that are stable or nearly so in a larger supercell, of 190 atoms whose images lie 13.7 Å apart, and corrected them likewise. That changed their energies by +0.11 eV at +5, +0.06 eV at +4, +0.01 eV at +3, 0.00 eV at +2, +0.04 eV at +1, +0.02 eV at 0 and +0.02 eV at −1. DD-RSH-CAM wasn't run in that cell, and its energies at those charges are given the same changes.", "As the Fermi level rises through the gap, the defect's charge seems to go from +5 to +4, then +3, then +2, then −1. (+5/+4) lies 3.63 eV above the valence-band top and 3.06 eV below the conduction-band bottom. (+4/+3) lies 3.81 eV above the valence-band top and 2.87 eV below the conduction-band bottom. (+3/+2) lies 4.29 eV above the valence-band top and 2.39 eV below the conduction-band bottom. (+2/−1) isn't settled, and came out 5.28 eV above the valence-band top and 1.41 eV below the conduction-band bottom. It takes more than one electron at once (negative U), and there the charge +1 lies 0.49 eV higher and 0 lies 0.02 eV higher.", "Counting from the valence-band top, the study from r²SCAN's energies, in HSE06's gap of 5.4 eV, has (+5/+4) at 3.17 eV; (+4/+3) at 3.46 eV; (+3/+2) at 3.73 eV; (+2/0) at 4.27 eV; (0/−1) at 4.36 eV. That puts (+5/+4) 2.22 eV, (+4/+3) 1.92 eV, (+3/+2) 1.65 eV, (+2/0) 1.11 eV and (0/−1) 1.02 eV below HSE06's conduction-band bottom. Not all of that study's levels are settled.", "At a charge of +3, with two unpaired electrons and 91% of the atoms' spin on one W, it has 6 O at 1.96 to 2.09 Å, where Li had 6 O at 2.06 to 2.29 Å. At a charge of +2, with three unpaired electrons and 89% of the atoms' spin on one W, it has 6 O at 2.10 Å, where Li had 6 O at 2.06 to 2.29 Å. At a charge of +4, with one unpaired electron and 84% of the atoms' spin on one W, it has 6 O at 1.83 to 2.07 Å, where Li had 6 O at 2.06 to 2.29 Å. At a charge of +5, it has 6 O at 1.83 to 2.02 Å, where Li had 6 O at 2.06 to 2.29 Å. At a charge of −1, it has 6 O at 2.14 to 2.18 Å, where Li had 6 O at 2.06 to 2.29 Å, and lies 0.5 Å off the site.", "The defect's own relaxation in DD-RSH-CAM gained 0.15 eV at +5, 0.11 eV at +4, 0.07 eV at +3, 0.04 eV at +2, 0.05 eV at +1, 0.05 eV at 0 and 0.06 eV at −1.", "At a charge of +4 the defect can capture a hole from the valence-band top, which frees 3.63 eV. The atoms then move, by 2.5 amu^½ Å in mass-weighted distance, and give 1.53 eV to phonons, so the emission peaks at 2.09 eV. Of that relaxation, 0.60 eV is the correction for the cell's size, mostly for the ions' polarisation beyond it. The motion and its forces are only those within the cell. By the forces that set off that motion, the phonons' mean energy is 78 meV, and so the Huang–Rhys factor is 20. That makes the band 0.81 eV wide at half its height in the cold, and 0.85 eV at 300 K. The two states' parabolas cross 0.71 eV up, which is the classical barrier to capture without light. Any error in DD-RSH-CAM's gap passes into these energies. Stiff modes rule the phonons' mean energy, so the Huang–Rhys factor is a lower bound. This isn't the light of a transition within W's own d or f shells, which wasn't calculated. This hybrid's light wasn't checked against measurement.", "Where W has a partly filled d or f shell, its levels are less sure, since its starting structures and spins come from semilocal functionals, and a hybrid too can misplace such a shell. At a charge of +5 the correction for the cell's size is 1.8 eV. It takes the charge as a point, and hasn't been tested here at so high a charge, so what rests on that state is less sure than usual.", "The charge +4 is stable by only 0.09 eV, which is within this method's error, so it may not be stable at all.", "This defect has no settled list of stable charges in r²SCAN, HSE06 or DD-RSH-CAM, so the functionals aren't compared on those, or on whether it has donor or acceptor levels. Of the levels that can be compared, (+4/+3) differs most: r²SCAN, HSE06 and DD-RSH-CAM put it 64%, 62% and 57% of the way up their gaps, and differ by 7% of the gap. Levels that aren't settled in r²SCAN, HSE06 or DD-RSH-CAM are left out of this comparison, and the functionals may differ more on those. These results aren't independent: each hybrid starts from r²SCAN's structures and spins and tries no other charge, and r²SCAN takes HSE06's band edges.", "The remaining notes are on the crystal's structure and ground state.", "Learned potentials relaxed some other structures of this formula and put them higher, and DFT didn't calculate them, so one may still be lower."]}, "run_times": {"this_property": ["Our DFT code, r²SCAN DFPT permittivity and Born charges with their ground state (10 atoms, 108 k-points, further k-points of its own for the field's response): 15 s on 4 vCPUs (AMD EPYC 7R43).", "Our DFT code, RPA@r²SCAN dielectric matrix at one q-point with its ground state (10 atoms, 4 k-points, 943 empty bands, 150 eV screening cutoff): 4 s on 16 vCPUs (AMD EPYC).", "Our DFT code, DD-RSH-CAM single point (10 atoms, 4×4×4 k-mesh): 23 s on 16 vCPUs (Intel Xeon).", "Our DFT code, DD-RSH-CAM's screened stand-in single point with band energies (10 atoms, 4×4×4 k-mesh, bands at 3 k-points): 14 s on 16 vCPUs (AMD EPYC).", "Our DFT code, r²SCAN single point (10 atoms, 108 k-points): 4 s on 4 vCPUs (Intel Xeon 6975P-C).", "Our DFT code, HSE06 single point with band energies (10 atoms, 4×4×4 k-mesh, bands at 3 k-points): 14 s on 16 vCPUs (Intel Xeon).", "Our DFT code, r²SCAN single point with band energies (10 atoms, 6×6×6 k-mesh, bands at 4 k-points): 6 s on 4 vCPUs (AMD EPYC 9R45).", "Our DFT code, r²SCAN DFPT Γ-point phonons, permittivity and Born charges with their ground state (10 atoms, 108 k-points, further k-points of its own for the field's response): 42 s on 4 vCPUs (Intel Xeon Platinum 8259CL).", "pydefect, finite-size charge corrections, 59 runs: 1 to 4 s each on 4 vCPUs (AMD EPYC), summing to 2.2 min.", "Its runs, timed or not, include those on the perfect crystal, and the semilocal search for the defect's structures."]}}